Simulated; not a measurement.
{"formula": "Ge0.881Si0.119O2", "space_group": "P4_2/mnm", "property": "random alloy", "of": {"alloy": "Ge1-xSixO2", "x": 0.119}, "method": {"name": "r²SCAN on a special quasirandom cell of 126 atoms, at 0 K and without the entropy of mixing; the gap is HSE06's without spin–orbit coupling, self-consistent on one k-point, plus what a dense mesh adds in the end members, and with degenerate band edges averaged", "program": "The DFT code, and icet 4.0 for the arrangement", "known_error": "In our tests on crystals other than halides to which it gave 4 to 6 eV, HSE06 missed 14 measured band gaps by 0.4 eV on average, nearly always too narrow, and 28 edges of absorption by as much, either way; in 15 alloys, mostly of tetrahedral semiconductors, its bowing was 0.2 eV off on average."}, "notes": ["In our tests two codes' mixing energies differed by up to 1.3 meV per atom, which here would be 0.04 eV in the interaction parameter.", "The distances are means over each shared site's 6 nearest atoms.", "The formation energy is relative to diamond Ge, diamond Si and O₂ molecules.", "Our list of phases has no other structure of this formula, so none was compared."], "structure": {"cell": {"a": 4.384, "c": 2.847}, "sites": [[{"Ge": 0.881, "Si": 0.119}, "2a", 0, 0, 0], ["O", "4f", 0.3061, 0.3061, 0]], "relaxed_in": "r²SCAN", "starting_structure": "one between the relaxed GeO2 and SiO2, both begun in the structure of GeO2, which is a measured one from the Crystallography Open Database"}, "values": {"band_gap_eV": 4.04, "band_gap_with_spin_orbit_eV": 4.04, "gap_type": "direct", "valence_top_at": "Γ", "conduction_bottom_at": "Γ", "bowing_at_this_x_eV": 1.59, "end_members_gaps_in_this_structure_eV": {"GeO2": 3.74, "SiO2": 7.66}, "mixing_energy_meV_per_atom": 9.0, "interaction_parameter_eV_per_shared_site": 0.258, "formation_energy_eV_per_atom": -1.935, "density_g_per_cm3": 6.03, "volume_Å3_per_atom": 9.12, "volume_above_vegards_law_percent": 0.0, "mean_nearest_neighbour_distances_Å": {"Ge–O": 1.88, "Si–O": 1.81}}, "ground_state": {"method": "r²SCAN", "program": "dft", "energy_above_hull_meV_per_atom": 26}, "notes_on_the_results": {"notes": ["Among measured and predicted phases the hull is of GeO2 (P4_2/mnm) and SiO2 (P3_221), and lies 17 meV per atom below the end members in this structure, from which the mixing energy is taken.", "The structure is the supercell's average, in GeO2's symmetry, and the atoms lie up to 0.11 Å from its sites. A learned potential took the relaxation's first steps, and DFT finished it."]}, "run_times": {"this_property": ["r²SCAN single point, 6 runs (6 atoms): from 2 s (784 k-points) to 9 s (160 k-points, spin-polarised) on 4 vCPUs, summing to 27 s.", "r²SCAN relaxation, 2 runs (6 atoms): 5 s (160 k-points, 5 steps) and 6 s (180 k-points, 4 steps) on 4 vCPUs (AMD EPYC).", "r²SCAN relaxation (126 atoms, 2×2×2 k-mesh, 4 steps): 7.1 min on 16 vCPUs (AMD EPYC).", "r²SCAN single point with band energies, 6 runs (6 atoms): from 1 s (160 k-points, bands at 3 k-points) to 6 s (180 k-points, bands at 138 k-points) on 4 vCPUs, summing to 17 s.", "r²SCAN single point with band energies (126 atoms, 1 k-point, bands at 1 k-point): 27 s on 16 vCPUs (Intel Xeon).", "The learned potential PET-MAD, first guess at the structure, which DFT may not use (6 atoms): 19 s on 4 vCPUs (Intel Xeon).", "The learned potential PET-MAD, relaxations of the shaken end members, with the choice of their supercell (126 atoms): 44 s on 4 vCPUs (Intel Xeon).", "HSE06 single point with band energies, 4 runs (6 atoms, bands at 1 k-point): from 6 s (175 k-points) to 12 s (200 k-points) on 16 vCPUs, summing to 35 s.", "icet and the learned potential PET-MAD, search for a special quasirandom structure, and its relaxation to start DFT from (126 atoms): 38 s on 4 vCPUs (Intel Xeon).", "r²SCAN+SOC single point with band energies, 2 runs (6 atoms, 21 k-points, bands at 1 k-point): 3 to 5 s each on 4 vCPUs (AMD EPYC).", "HSE06 single point with unfolded bands (126 atoms, 1 k-point, bands at 1 k-point): 12 min on 16 vCPUs (AMD EPYC).", "Together these used 5.4 vCPU-hours.", "Its runs, timed or not, include those on its pure end members."]}}